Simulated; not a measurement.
{"material": "amorphous SiO₂/largely crystalline HfO₂ with an oxide layer of 50% Tl and 50% Y", "family": "dipole layers between amorphous silica and largely crystalline hafnia", "design": {"dopant": "Y", "codopant": "Tl", "share": 50}, "added_cations_1e14_per_cm2": {"Tl": 3.63, "Y": 3.63}, "method": "Learned potentials made this structure. NEP89 quenched the two films, and PET-MAD relaxed them, and then, with every mass set to 25 u, melted the middle of the stack at 5000 K, held it at 3200 K for 4.5 ps, cooled it to 1400 K in 9 ps and then to 100 K, and relaxed it. r²SCAN at 500 eV (PAW, Γ point, dipole correction) then relaxed it for up to 12 steps, towards 0.12 eV/Å. Atoms tagged 0 stayed where the potentials put them, and those tagged 2 moved as one body. The undoped stacks' and crystalline oxides' values were calculated beforehand in the DFT code, with the same PAW files. A threshold shift is the vacuum step of a blank, which is the same stack with a layer of HfO₂, less this stack's.", "check_against_measurements": "This method missed its check: for six elements, differences between mean shifts were 0.32 V off, where 0.25 was allowed and predicting no change gives 0.44. That supports a large change's direction, and not its size. The other quantities are unchecked. No measured shift was compared for Tl. Measured with Y alone, in other stacks: −0.14 V for 0.1 nm of its oxide, and −0.22 V for 0.7 nm (Zheng et al., IEEE Transactions on Electron Devices, 2022).", "limits": "There is no silicon channel, gate metal or fixed charge, and the layer was put at the interface by hand. The potentials have no explicit long-range electrostatics. PET-MAD's energies favour large dipoles more than r²SCAN's do, so it probably exaggerates differences between layers. The slab's free faces can set its gap. The melt's height is fixed by an assumed volume for each oxide, which the added thickness mostly repeats.", "note": "This is one small glass. Its step scatters from glass to glass by 0.6 to 1.2 V, depending on the layer, so only the mean of many is a prediction. A state's shares are as the DFT code divides it among the atoms, and another division would give other shares.", "zero_of_the_shifts": "The blank only adds HfO₂ to HfO₂, which should shift nothing, yet its vacuum step lies 0.26 ± 0.05 V from that of the stack with no layer, for an unknown cause. So the zero of these shifts is unsure by about that much, and those from the blank were mostly more negative than the measured ones.", "threshold_shift_of_all_cells_V": {"mean": -0.823, "standard_error": 0.08, "cells": 124, "mean_from_the_stack_with_no_layer": -0.56}, "r2SCAN": {"vacuum_step_hafnia_less_silica_eV": -0.642, "slab_gap_eV": 3.69, "highest_filled_state_shares": {"O": 0.69, "Si": 0.01, "Hf": 0.03, "Tl": 0.26, "Y": 0.01}, "lowest_empty_state_shares": {"O": 0.39, "Si": 0.03, "Hf": 0.0, "Tl": 0.58, "Y": 0.0}, "threshold_shift_V": -1.303, "largest_force_left_eV_per_angstrom": 0.071, "dopants": {"Tl": {"effective_coordination_number": 3.5, "oxygen_bond_angstrom": 2.675, "share_of_its_oxygens_on_Si": 0.56, "share_of_its_oxygens_on_Hf": 0.44}, "Y": {"effective_coordination_number": 5.34, "oxygen_bond_angstrom": 2.267, "share_of_its_oxygens_on_Si": 0.42, "share_of_its_oxygens_on_Hf": 0.68}}, "Si_O_Si_bridges": 44, "oxygens_on_one_Si": 8, "O_O_bonds": 0}, "structure_from_the_learned_potentials": {"cell_angstrom": [10.5, 10.5, 29.0], "elements": "O O O O O Si Si O Si Si Si Si O O O O O O Si O O O Si O Si Si O Si Si O O O O O O Si O O O O Si O O O O Si Si Si O O O Si Si Si O O O O O O O Si O O O Si O O Si Si O O Hf Hf O Hf Hf O Hf O O O O O Hf O O O O Hf O O Hf Hf Hf Hf Hf O Hf O O Hf Hf O O O O O O O O Hf O O Hf O Hf O O O O O Hf O O Hf O O O O O Hf O O O O Hf O Hf O O O Hf O Tl O Tl Y Y Y Y O O O Tl O Tl O O O", "tags": "1110001010101101001111000100110001011100111010110101001111011100011100002121211222111211111221211111222121112222222222212111111221222111211212221111111111111111", "positions_angstrom": [[7.42, 0.835, 9.79], [1.31, 7.823, 9.654], [0.071, 8.371, 12.261], [3.056, 2.138, 5.211], [9.836, 2.84, 7.504], [6.588, 8.017, 8.461], [9.787, 6.944, 12.273], [6.633, 6.939, 7.256], [2.841, 8.231, 9.3], [5.746, 5.693, 6.769], [5.68, 4.117, 12.146], [9.728, 3.36, 5.95], [9.274, 9.766, 10.489], [2.892, 3.013, 15.49], [7.892, 8.933, 8.306], [2.884, 0.81, 10.76], [4.562, 0.267, 6.378], [6.863, 2.815, 7.444], [6.753, 7.016, 11.478], [1.655, 3.043, 11.398], [6.729, 2.853, 11.735], [6.656, 7.294, 9.876], [1.737, 2.535, 6.045], [1.404, 1.349, 7.121], [3.181, 6.99, 6.624], [0.96, 6.255, 9.905], [0.522, 5.616, 8.453], [4.098, 9.515, 7.245], [9.944, 9.862, 11.992], [3.722, 9.627, 12.774], [2.936, 9.624, 8.397], [5.341, 8.984, 8.134], [10.031, 4.957, 6.075], [0.624, 0.516, 11.9], [1.696, 6.51, 6.223], [1.434, 1.526, 10.926], [3.682, 8.155, 10.663], [3.611, 7.007, 13.256], [3.284, 7.019, 8.259], [5.412, 4.876, 8.13], [3.841, 0.558, 12.053], [0.552, 1.69, 9.585], [6.446, 5.421, 11.539], [1.871, 3.975, 6.813], [3.412, 1.692, 13.149], [6.883, 3.196, 5.849], [2.599, 4.331, 11.774], [2.341, 2.013, 14.342], [3.531, 8.483, 6.122], [4.186, 4.044, 11.474], [0.426, 2.668, 5.089], [4.115, 8.117, 12.264], [5.512, 3.273, 8.244], [0.095, 1.511, 8.076], [10.125, 6.166, 10.828], [8.204, 7.261, 12.104], [2.137, 5.463, 10.668], [2.35, 4.649, 13.328], [6.562, 4.777, 5.72], [5.369, 0.67, 11.515], [9.118, 10.282, 13.288], [8.494, 10.217, 9.151], [9.449, 0.382, 7.979], [4.343, 6.039, 6.044], [8.344, 2.953, 5.242], [6.323, 1.657, 10.679], [5.484, 2.574, 9.65], [5.75, 8.019, 12.206], [0.892, 5.282, 6.915], [4.426, 1.811, 6.002], [4.299, 2.592, 7.425], [5.72, 2.302, 5.154], [7.359, 1.807, 23.481], [0.306, 3.543, 19.696], [2.106, 0.663, 23.9], [0.389, 7.206, 19.915], [3.858, 1.814, 23.481], [5.6, 4.712, 20.257], [7.409, 8.643, 19.555], [2.103, 5.917, 23.908], [0.356, 3.067, 21.902], [9.106, 8.357, 23.85], [7.482, 7.059, 18.004], [5.843, 6.818, 15.41], [3.412, 1.018, 19.847], [5.611, 0.663, 23.904], [2.047, 4.432, 20.277], [5.983, 7.23, 20.041], [2.186, 9.967, 20.32], [7.156, 1.058, 19.395], [5.908, 9.946, 20.242], [0.353, 5.592, 22.094], [3.854, 7.067, 23.478], [2.266, 5.164, 18.059], [9.106, 9.724, 22.372], [7.045, 5.727, 16.499], [7.516, 5.694, 19.807], [5.279, 1.961, 19.651], [8.753, 3.057, 17.265], [9.074, 4.457, 20.346], [9.104, 5.915, 23.911], [0.355, 1.81, 23.481], [5.607, 9.728, 22.375], [4.265, 5.648, 18.332], [5.606, 5.919, 23.908], [2.406, 6.97, 19.48], [8.855, 7.153, 20.19], [8.829, 4.813, 16.064], [7.358, 0.342, 22.083], [5.605, 3.105, 23.855], [9.107, 3.102, 23.864], [2.105, 9.731, 22.372], [2.103, 8.358, 23.844], [0.355, 8.318, 21.891], [7.356, 7.064, 23.48], [0.355, 0.345, 22.086], [9.106, 4.474, 22.389], [7.365, 3.065, 21.902], [5.602, 8.359, 23.85], [1.589, 1.868, 19.468], [3.857, 8.319, 21.892], [3.384, 0.562, 17.964], [2.08, 1.801, 17.115], [0.78, 2.497, 14.07], [0.142, 8.52, 18.562], [4.21, 6.459, 20.144], [3.309, 3.325, 18.051], [7.361, 8.314, 21.894], [3.855, 5.591, 22.095], [5.589, 4.312, 16.422], [3.859, 0.345, 22.088], [5.606, 4.479, 22.386], [2.108, 3.104, 23.856], [2.052, 0.678, 15.232], [8.828, 9.981, 20.287], [7.367, 4.498, 18.245], [0.354, 7.066, 23.478], [0.319, 5.563, 18.765], [5.304, 3.633, 18.36], [9.105, 0.658, 23.902], [7.4, 10.055, 18.127], [7.358, 5.591, 22.094], [2.103, 4.478, 22.384], [3.858, 3.067, 21.899], [6.143, 2.023, 14.961], [6.87, 2.208, 17.736], [9.835, 7.801, 16.481], [0.175, 0.113, 19.232], [4.08, 5.455, 14.8], [10.217, 0.722, 14.943], [0.596, 4.638, 14.814], [10.138, 6.026, 13.512], [9.181, 2.049, 19.12], [8.733, 2.047, 15.646], [5.423, 9.153, 15.945], [2.096, 5.672, 16.155], [8.537, 4.379, 9.73], [5.539, 4.188, 13.719], [0.579, 3.419, 17.539], [0.35, 0.689, 17.141]]}, "structure_after_r2SCAN": {"cell_angstrom": [10.5, 10.5, 29.0], "elements": "O O O O O Si Si O Si Si Si Si O O O O O O Si O O O Si O Si Si O Si Si O O O O O O Si O O O O Si O O O O Si Si Si O O O Si Si Si O O O O O O O Si O O O Si O O Si Si O O Hf Hf O Hf Hf O Hf O O O O O Hf O O O O Hf O O Hf Hf Hf Hf Hf O Hf O O Hf Hf O O O O O O O O Hf O O Hf O Hf O O O O O Hf O O Hf O O O O O Hf O O O O Hf O Hf O O O Hf O Tl O Tl Y Y Y Y O O O Tl O Tl O O O", "tags": "1110001010101101001111000100110001011100111010110101001111011100011100002121211222111211111221211111222121112222222222212111111221222111211212221111111111111111", "positions_angstrom": [[7.427, 0.823, 9.791], [1.302, 7.838, 9.634], [0.085, 8.389, 12.24], [3.056, 2.138, 5.211], [9.836, 2.84, 7.504], [6.588, 8.017, 8.461], [9.779, 6.976, 12.25], [6.633, 6.939, 7.256], [2.837, 8.233, 9.294], [5.746, 5.693, 6.769], [5.683, 4.128, 12.11], [9.728, 3.36, 5.95], [9.309, 9.758, 10.452], [2.888, 3.028, 15.416], [7.892, 8.933, 8.306], [2.875, 0.768, 10.725], [4.562, 0.267, 6.378], [6.863, 2.815, 7.444], [6.751, 7.016, 11.469], [1.699, 3.046, 11.321], [6.719, 2.847, 11.71], [6.643, 7.308, 9.876], [1.737, 2.535, 6.045], [1.404, 1.349, 7.121], [3.181, 6.99, 6.624], [0.948, 6.274, 9.892], [0.522, 5.616, 8.453], [4.098, 9.515, 7.245], [9.946, 9.871, 11.959], [3.716, 9.62, 12.762], [2.936, 9.624, 8.397], [5.341, 8.984, 8.134], [10.031, 4.957, 6.075], [0.622, 0.534, 11.893], [1.696, 6.51, 6.223], [1.447, 1.521, 10.904], [3.688, 8.165, 10.642], [3.557, 6.99, 13.202], [3.284, 7.019, 8.259], [5.412, 4.876, 8.13], [3.832, 0.54, 12.025], [0.534, 1.69, 9.584], [6.5, 5.408, 11.504], [1.871, 3.975, 6.813], [3.398, 1.706, 13.082], [6.883, 3.196, 5.849], [2.612, 4.346, 11.731], [2.316, 2.051, 14.262], [3.531, 8.483, 6.122], [4.202, 4.084, 11.408], [0.426, 2.668, 5.089], [4.097, 8.108, 12.248], [5.512, 3.273, 8.244], [0.095, 1.511, 8.076], [10.111, 6.197, 10.808], [8.198, 7.304, 12.085], [2.129, 5.484, 10.644], [2.345, 4.627, 13.28], [6.562, 4.777, 5.72], [5.359, 0.65, 11.486], [9.076, 10.288, 13.22], [8.497, 10.214, 9.142], [9.449, 0.382, 7.979], [4.343, 6.039, 6.044], [8.344, 2.953, 5.242], [6.318, 1.64, 10.668], [5.479, 2.547, 9.634], [5.729, 7.986, 12.209], [0.892, 5.282, 6.915], [4.426, 1.811, 6.002], [4.299, 2.592, 7.425], [5.72, 2.302, 5.154], [7.302, 1.821, 23.342], [0.247, 3.554, 19.566], [2.049, 0.678, 23.761], [0.326, 7.201, 19.792], [3.801, 1.828, 23.342], [5.545, 4.726, 20.125], [7.352, 8.641, 19.428], [2.046, 5.932, 23.769], [0.299, 3.081, 21.763], [9.049, 8.371, 23.711], [7.44, 7.068, 17.88], [5.768, 6.833, 15.347], [3.379, 1.034, 19.731], [5.554, 0.678, 23.765], [1.992, 4.454, 20.143], [5.917, 7.248, 19.905], [2.138, 9.988, 20.183], [7.114, 1.049, 19.276], [5.854, 9.963, 20.105], [0.296, 5.607, 21.955], [3.797, 7.082, 23.339], [2.226, 5.182, 17.957], [9.05, 9.739, 22.232], [7.002, 5.73, 16.374], [7.462, 5.701, 19.68], [5.243, 1.976, 19.54], [8.704, 3.075, 17.149], [9.019, 4.475, 20.212], [9.047, 5.93, 23.772], [0.298, 1.824, 23.342], [5.55, 9.742, 22.236], [4.224, 5.661, 18.201], [5.549, 5.934, 23.768], [2.348, 6.981, 19.344], [8.798, 7.168, 20.066], [8.802, 4.83, 15.95], [7.302, 0.356, 21.944], [5.548, 3.12, 23.716], [9.05, 3.116, 23.724], [2.048, 9.745, 22.233], [2.046, 8.373, 23.705], [0.298, 8.333, 21.752], [7.3, 7.078, 23.341], [0.298, 0.36, 21.946], [9.049, 4.488, 22.25], [7.308, 3.079, 21.763], [5.545, 8.374, 23.711], [1.549, 1.883, 19.334], [3.8, 8.334, 21.753], [3.37, 0.582, 17.846], [2.046, 1.812, 17.022], [0.76, 2.545, 13.982], [0.086, 8.529, 18.45], [4.152, 6.48, 20.017], [3.27, 3.335, 17.962], [7.304, 8.328, 21.755], [3.798, 5.606, 21.956], [5.559, 4.305, 16.314], [3.802, 0.36, 21.949], [5.549, 4.494, 22.247], [2.051, 3.119, 23.716], [2.008, 0.708, 15.132], [8.757, 10.013, 20.149], [7.325, 4.511, 18.114], [0.297, 7.08, 23.338], [0.254, 5.567, 18.641], [5.258, 3.638, 18.255], [9.048, 0.673, 23.762], [7.345, 10.048, 17.994], [7.301, 5.606, 21.955], [2.046, 4.492, 22.245], [3.801, 3.081, 21.76], [6.071, 2.003, 14.945], [6.83, 2.211, 17.621], [9.601, 7.984, 16.412], [0.133, 0.121, 19.124], [4.029, 5.452, 14.759], [10.183, 0.766, 14.841], [0.535, 4.654, 14.792], [10.115, 6.047, 13.477], [9.147, 2.068, 18.995], [8.683, 2.089, 15.515], [5.176, 9.129, 16.065], [2.06, 5.684, 16.06], [8.605, 4.25, 9.893], [5.52, 4.204, 13.672], [0.547, 3.438, 17.402], [0.3, 0.707, 17.033]]}, "run_times": ["melt and quench of 2 cells with the learned potential PET-MAD, 64 runs (160 atoms): 2,143 to 5,660 s each on 4 vCPUs (AMD EPYC, Intel Xeon).", "r²SCAN relaxation, 124 runs (160 atoms): 97 to 1,588 s each on 16 vCPUs (AMD EPYC, Intel Xeon).", "HSE06 single point, 4 runs (160 atoms): 531 to 1,010 s each on 16 vCPUs (AMD EPYC, Intel Xeon)."]}